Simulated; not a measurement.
{"formula": "CuCoO2", "space_group": "R-3m", "property": "electric field gradients and quadrupole couplings", "method": {"name": "r²SCAN+U (U = 2.3 eV on Co)", "program": "dft", "known_error": "In our tests on 74 crystals, none a known magnet or with a U, 83 quadrupole couplings lay typically 10% from the measured ones, but small ones can be far off, and in four salts with nearly degenerate d orbitals Fe's Mössbauer splittings were mostly 1.6 to 3 times too large."}, "notes": ["The gradients are for atoms at rest. Vzz is the tensor's principal value of largest size. A coupling is the size of eQVzz/h, for the isotope's tabulated quadrupole moment Q (Stone, IAEA, INDC(NDS)-0833, 2021).", "The remaining notes are on the crystal's structure and ground state.", "r²SCAN+U puts Cu's and Ag's filled d levels too high, so such a compound's gap is typically 0.8 to 1.5 eV too narrow, and can close."], "structure": {"cell": {"a": 2.837, "c": 16.887}, "sites": [["Cu", "3a", 0, 0, 0], ["Co", "3b", 0, 0, 0.5], ["O", "6c", 0, 0, 0.1088]], "relaxed_in": "r²SCAN+U (U = 2.3 eV on Co)", "starting_structure": "a guess, made by putting other elements into another crystal's structure, and relaxing or resizing it with learned potentials"}, "values": {"sites": {"Cu": {"Vzz_1e21_V_per_m2": -7.9, "asymmetry": 0.0, "Vzz_axis": "along c (towards a neighbouring O)", "isotope": "63Cu", "quadrupole_coupling_size_MHz": 42.0, "highest_NQR_line_MHz": 21.0}, "Co": {"Vzz_1e21_V_per_m2": 0.3, "asymmetry": 0.0, "isotope": "59Co", "quadrupole_coupling_size_MHz": 3.09, "highest_NQR_line_MHz": 0.661}, "O": {"Vzz_1e21_V_per_m2": 1.76, "asymmetry": 0.0, "isotope": "17O", "quadrupole_coupling_size_MHz": 1.09, "highest_NQR_line_MHz": 0.327}}}, "ground_state": {"method": "r²SCAN+U", "program": "dft", "energy_above_hull_meV_per_atom": 0, "magnetic_order": "none"}, "notes_on_the_results": {"notes": ["By Löwdin's projections, Cu's d orbitals hold 9.63 electrons, and dxy + dx²−y² − (dxz + dyz)/2 − dz² is +0.30, with z along the axis of Vzz. These counts move charge from anions to cations, so they compare only between sites with like neighbours, and to about 0.03 electron. A positive imbalance makes Vzz more positive, but uneven p orbitals, which aren't counted, often outweigh it.", "The remaining notes are on the crystal's structure and ground state.", "The crystal's relaxation began in space group C2/m with 4 atoms in the primitive cell, and ended within 0.03 Å of the higher symmetry of space group R-3m."]}, "run_times": {"this_property": ["r²SCAN+U single point with electric field gradients (4 atoms, 1,323 k-points): 9 s on 4 vCPUs (AMD EPYC).", "r²SCAN+U single point (4 atoms, 1,323 k-points): 10 s on 4 vCPUs (AMD EPYC).", "Together these used 76 vCPU-seconds."]}}